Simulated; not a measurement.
{"formula": "V5MoCr6", "space_group": "Cmmm", "property": "electric field gradients and quadrupole couplings", "method": {"name": "r²SCAN", "program": "dft", "known_error": "In our tests on 74 crystals, none a known magnet or with a U, 83 quadrupole couplings lay typically 10% from the measured ones, but small ones can be far off, and in four salts with nearly degenerate d orbitals Fe's Mössbauer splittings were mostly 1.6 to 3 times too large."}, "notes": ["The gradients are those of the magnetic state, whose order, uneven filling of the orbitals or slight distortion can give a site a gradient or an asymmetry that the structure's symmetry forbids. An NQR line leaves out the hyperfine field of that order, which would split it.", "The remaining notes are on the crystal's structure and ground state.", "r²SCAN puts the magnetic metals Cr, Fe and Co too low in energy beside many of their compounds, so one that has been made can seem unstable, most of all where that element is among its competing phases.", "r²SCAN can give a metal moments that are too large, or that the real one lacks, and can choose the wrong order."], "caution": "Some of these results are doubtful; see the notes after them.", "values": {"sites": null}, "structure": {"cell": {"a": 4.181, "b": 12.54, "c": 5.915}, "sites": [["V", "2a", 0, 0, 0], ["V", "4i", 0, 0.3331, 0], ["V", "4j", 0, 0.3301, 0.5], ["Mo", "2d", 0, 0, 0.5], ["Cr", "4l", 0, 0.5, 0.2487], ["Cr", "8n", 0, 0.1671, 0.2485]], "relaxed_in": "r²SCAN", "starting_structure": "a calculated one from the Alexandria database"}, "ground_state": {"method": "r²SCAN", "program": "dft", "energy_above_hull_meV_per_atom": 66, "magnetic_order": "ferrimagnetic"}, "notes_on_the_results": {"notes": ["The gradients are for atoms at rest. Vzz is the tensor's principal value of largest size, in 10²¹ V/m², and η its asymmetry. C_Q is the size of eQVzz/h, for ⁵¹V, which has spin 7/2 and Q = −52 mb (Stone, IAEA, INDC(NDS)-0833, 2021). A site's number counts its element's sites in the structure's order. None is given as a value, since a gradient at V didn't settle.", "At V1, Vzz = +0.43 along c and η = 0.09, so ⁵¹V has C_Q = 0.535 MHz and its highest NQR line at 0.115 MHz. A coarser mesh of k-points changes it by 18%.", "The gradient at V2 didn't settle, since its Vzz of about +0.03 changes by 0.08 on a coarser mesh of k-points.", "The gradient at V3 didn't settle, since its Vzz of about −0.29 changes by 0.08 on a coarser mesh of k-points.", "By Löwdin's projections, V1's d orbitals hold 3.91 electrons, and dxy + dx²−y² − (dxz + dyz)/2 − dz² is −0.01, with z along the axis of Vzz. These counts move charge from anions to cations, so they compare only between sites with like neighbours, and to about 0.03 electron. A positive imbalance makes Vzz more positive, but uneven p orbitals, which aren't counted, often outweigh it.", "Vzz at other sites: Mo +0.69, Cr1 −0.19, Cr2 +0.09. Vzz at Mo and Cr is unsure, since it changes much with the k-points.", "At another element's site that isn't called unsure, a coarser mesh of k-points may change the gradient by up to a quarter, or by 0.04 × 10²¹ V/m² where it is small."]}, "run_times": {"this_property": ["r²SCAN single point with electric field gradients, 2 runs (12 atoms, spin-polarised): 35 s (560 k-points) and 61 s (1,200 k-points) on 16 vCPUs (AMD EPYC).", "r²SCAN single point (12 atoms, 560 k-points, spin-polarised): 29 s on 16 vCPUs (AMD EPYC).", "Together these used 33 vCPU-minutes."]}}